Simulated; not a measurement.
{"formula": "SrCaZnSbAs", "space_group": "Cmc2_1", "property": "relaxed structure and formation energy", "method": {"name": "r²SCAN+rVV10", "program": "dft"}, "notes": ["The values with spin–orbit coupling rest on a further run, with no atom moved. All the others leave it out.", "The hull is built from a list of measured and predicted phases of these elements, in the same method. Most of those were relaxed by a learned potential and then loosely by DFT, which in a few left the potential's cell as it was.", "Our list of phases has no other structure of this formula, so none was compared."], "caution": "Some of these results are doubtful; see the notes after them.", "structure": {"cell": {"a": 4.333, "b": 17.938, "c": 7.208}, "sites": [["Sr", "4a", 0, 0.01, 0], ["Ca", "4a", 0, 0.1939, 0.2448], ["Zn", "4a", 0, 0.3647, 0.0733], ["Sb", "4a", 0, 0.1705, 0.7556], ["As", "4a", 0, 0.4222, 0.7699]], "relaxed_in": "r²SCAN+rVV10", "before_relaxation": {"source": "a calculated one from the Open Quantum Materials Database", "space_group": "Cmc2_1", "cell": {"a": 4.444, "b": 17.037, "c": 7.511}, "sites": [["Sr", "4a", 0, 0.0262, 0], ["Ca", "4a", 0, 0.1943, 0.3165], ["Zn", "4a", 0, 0.4028, 0.1358], ["Sb", "4a", 0, 0.1754, 0.737], ["As", "4a", 0, 0.4345, 0.7905]]}}, "values": {"formation_energy_eV_per_atom": -1.045, "energy_above_hull_meV_per_atom": 55, "cohesive_energy_eV_per_atom": 3.38, "band_gap_eV": 0.4, "gap_is_direct": false, "least_direct_gap_eV": 1.08, "density_g_per_cm3": 4.62, "volume_Å3_per_atom": 28.01, "magnetic_order": "none", "formation_energy_with_spin_orbit_eV_per_atom": -1.045, "band_gap_with_spin_orbit_eV": 0.35, "least_direct_gap_with_spin_orbit_eV": 1.03, "dimensions_of_bonding": 3, "is_polar": true, "nearest_neighbours_Å": {"Zn–As": 2.42, "Zn–Sb": 2.61, "Ca–As": 3.01, "Sr–As": 3.15}, "neighbours": {"Sr": "4 As (2 at 3.15 and 2 at 3.16 Å) and 1 Sb at 3.38 Å [SrAs₄, all to one side, with angles of 87, 93 and 172°; 1 more Sb at 3.73 Å]", "Ca": "2 As at 3.01 Å, 4 Sb (2 at 3.26, 1 at 3.55 and 1 at 3.71 Å) and 3 Zn (1 at 3.30 and 2 at 3.38 Å)", "Zn": "1 As at 2.42 Å and 2 Sb at 2.61 Å", "Sb": "2 Zn at 2.61 Å (112° apart), 4 Ca (2 at 3.26, 1 at 3.55 and 1 at 3.71 Å) and 1 Sr at 3.38 Å [1 more Sr at 3.73 Å]", "As": "1 Zn at 2.42 Å, 2 Ca at 3.01 Å and 4 Sr (2 at 3.15 and 2 at 3.16 Å)"}, "shortest_distances_of_other_pairs_Å": {"Sr–Zn": 3.43, "Sr–Sr": 3.62, "Sr–Ca": 3.74}, "lowest_mixture_of_other_formulas": [{"formula": "SrCaZnAs2", "space_group": "Cmc2_1", "share_of_atoms": 0.5, "formation_energy_eV_per_atom": -1.191, "structure_is_by_analogy": true}, {"formula": "SrCaZnSb2", "space_group": "Cmc2_1", "share_of_atoms": 0.5, "formation_energy_eV_per_atom": -1.009, "structure_is_from": "OQMD"}], "energy_above_that_mixture_meV_per_atom": 55}, "notes_on_the_results": {"notes": ["DFT reaches this structure both by itself and after a learned potential has taken the relaxation's first steps. No distortion of lower symmetry was looked for, except any that an order of spins or orbitals brings, so the crystal may be unstable against one.", "With a gap as narrow as this crystal's, r²SCAN+rVV10 can put the wrong valley lowest, as it does in Ge.", "The crystal's relaxation moved far from the starting structure.", "Through its 4 As, Sr shares edges with 4 Sr, and corners with 4 Sr (Sr–As–Sr 127°). That count leaves out Ca, Zn and Sb.", "The formation energy is relative to fcc Sr (ferromagnetic in r²SCAN+rVV10, unlike the real metal; the moments lower that metal by about 8 meV per Sr atom), fcc Ca, hcp Zn, rhombohedral Sb and grey As.", "No moments survive from a start with parallel spins.", "The band gap is indirect, from Γ to a point near k = (0.46, 0.03, 0). The least direct gap lies at a point near k = (0, 0.17, 0). Here k is in the reciprocal axes of the conventional cell.", "In r²SCAN+rVV10, a gap as narrow as this crystal's is often half the real one, or less."], "on_the_method": {"known_error": "On compounds with a large volume per atom in our tests, it missed measured formation enthalpies by 0.06 eV per atom and volumes by 1.7% on average. Its competing phases and elements may have used any of our builds. Put on one zero, their energies agreed within 0.13 meV per atom in nine of ten, but about one magnetic run in fifty ended in another state."}}, "run_times": {"relaxation_and_ground_state": ["The learned potential PET-MAD, first guess at the structure, which DFT may not use (10 atoms): 10 s on 4 vCPUs (AMD EPYC).", "r²SCAN+rVV10 single point, 6 runs (10 atoms): from 25 s (48 k-points) to 45 s (192 k-points) on 4 vCPUs (Intel Xeon), summing to 3.3 min.", "r²SCAN+rVV10 relaxation (10 atoms, 60 k-points, 6 steps): 10 s on 16 vCPUs (AMD EPYC).", "r²SCAN+rVV10 relaxation, 2 runs (10 atoms): 23 s (36 k-points, 2 steps) and 66 s (24 k-points, 8 steps) on 4 vCPUs (Intel Xeon).", "r²SCAN+rVV10 single point with band energies (10 atoms, 120 k-points, bands at 118 k-points): 17 s on 16 vCPUs (AMD EPYC).", "r²SCAN+rVV10 single point with band energies, 2 runs (10 atoms, 120 k-points): 33 s (bands at 27 k-points) and 52 s (bands at 24 k-points) on 4 vCPUs (Intel Xeon).", "r²SCAN+rVV10+SOC single point with band energies (10 atoms, 48 k-points, bands at 14 k-points): 28 s on 16 vCPUs (Intel Xeon).", "Together these used 40 vCPU-minutes."]}}